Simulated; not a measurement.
{"formula": "CdCO3", "space_group": "R-3c", "property": "the bulk modulus, at the volume where the RPA's energy is least", "method": {"name": "the RPA on the bulk modulus, starting from the crystal as relaxed in r²SCAN", "program": "VASP 6.6.1; our DFT code", "by_quantity": ["bulk modulus: RPA; Reuss's bound; only a stand-in for this quantity"], "in_general": "Exact exchange plus correlation in the random-phase approximation (RPA), on r²SCAN's orbitals, at five volumes, without vibrations. The ground state's own method gives the curve's shape. Against measurements listed by Goldzak et al. (2022) and Levämäki et al. (2014), it missed on average by 2% for seven simple insulators, 4% for ten nonmagnetic transition metals and 7% for five soft metals. r²SCAN missed by 3, 8 and 6%. VASP gives the exchange and correlation energies, or our DFT code for a soft metal, and in a check the other repeats them. Our own scripts choose the cells, combine and extrapolate the runs, and fit the curve.", "caveats": ["The error is judged from the energies' scatter and their changes with the settings, and from the error of the volume, on which a modulus depends steeply. It leaves out the RPA's own error."]}, "notes": ["VASP calculated the energy by the RPA, with exact exchange, on r²SCAN's orbitals, at 9.41, 10.40, 11.50, 12.70 and 14.04 Å³ per atom. The cell's shape changes as it does under a slight pressure in r²SCAN. At each volume, r²SCAN relaxed the atoms.", "The error is judged from the energies' scatter and their changes with the settings, and from the error of the volume, on which a modulus depends steeply. It leaves out the RPA's own error. The calculations went as far as 54 k-points."], "values": {"bulk_modulus_by_the_RPA_in_GPa": "104 (Reuss's bound; only a stand-in for this quantity)"}, "structure": {"cell": {"a": 4.944, "c": 16.293}, "sites": [["Cd", "6b", 0, 0, 0], ["C", "6a", 0, 0, 0.25], ["O", "18e", 0.2601, 0, 0.25]], "relaxed_in": "r²SCAN", "starting_structure": "a measured one from the Crystallography Open Database"}, "notes_on_the_results": {"notes": ["Bulk modulus by the RPA: 104 ± 8 GPa, at zero pressure and without vibrations. That is at 11.41 Å³ per atom, where its energy is least.", "From the same cells r²SCAN gives 100 GPa, at its own 11.50 Å³ per atom. The two methods' own moduli differ by no more than the error, so this doesn't settle which is the larger.", "Both methods' values here are for a cell whose shape is free, which is Reuss's bound. This crystal yields unevenly, so in r²SCAN Hill's mean, which a ground state's stiffness gives, is about 6% higher. That difference comes from the definition, and not from the method.", "At those volumes the RPA's energy lies 160, 33, 0, 41 and 134 meV per atom above the lowest of them, and r²SCAN's figures are 167, 39, 0, 33 and 122.", "r²SCAN's curve is scaled and tilted to fit the RPA's energies, which scatter about it by 1.8 meV per atom. The symmetry is kept, so nothing here tests whether the crystal is stable."], "on_the_method": {"uncertainty_of_the_calculation": {"bulk modulus": "7 GPa"}}}, "run_times": {"this_calculation": ["Our DFT code, r²SCAN relaxation in a fixed cell, 7 runs (10 atoms, 432 k-points): from 4 s (1 step) to 19 s (3 steps) on 16 vCPUs, summing to 61 s."]}}